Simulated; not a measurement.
{"formula": "LaNiZn2Al", "space_group": "Imm2", "property": "optical response and colour of a metal", "method": {"name": "r²SCAN", "program": "dft", "known_error": "In our tests on 21 metals, its reflectance near 633 nm missed the measured one by 4 percentage points in the median, but by 19 to 28 in copper, TiN and AuAl₂, and in an earlier test by 38 in VN."}, "notes": ["The spectrum is that of independent particles, without local fields or spin–orbit coupling. The free electrons' damping isn't calculated, but taken as 0.1 eV. The transitions between bands are smeared by 0.1 eV, and their lifetimes, which would smooth peaks and dips, are left out.", "A reflectance is a flat surface's at normal incidence, and the colour is that of its mirror reflection in daylight. They and ε are means over polarisations. The film is free-standing and has that mean ε, and the sunlight is AM1.5G. The sphere is far smaller than the wavelength, and a value for a range is a mean over photon energy. The dip is the lowest clear local minimum from 390 to 750 nm, and its place is only rough.", "r²SCAN misplaces the f levels of La, so the transitions from or to them are unreliable.", "The lowest plasmon is taken as the first energy at which ε₁ rises through zero with an ε₂ under 2, or under 5 if that zero is sharp. The strongest peak of energy loss can lie far higher. Over 8 eV ε₁ often grazes zero, so the plasmon can be many eV wide, and another zero could have counted. Its energy hasn't been tested against measurement."], "values": {"unscreened_plasma_energy_of_free_electrons_eV": 5.02, "least_unscreened_plasma_energy_over_polarisations_eV": 3.98, "polarisation_of_plasmon_and_onset": "along a", "lowest_plasmon_eV": 13.16, "interband_onset_eV": null, "reflectance_percent": {"450 nm": 56, "550 nm": 53, "633 nm": 55, "650 nm": 56}, "permittivity_at_633_nm": {"ε1": -4.3, "ε2": 13}, "dip_in_reflectance": {"wavelength_nm": 580, "reflectance_percent": 53}, "interband_ε2": {"0.5 eV": 99, "0.75 eV": 61, "1 eV": 33, "1.25 eV": 23, "1.5 eV": 15, "2 eV": 13, "3 eV": 9.4, "5 eV": 6.3}, "plasmonic_quality_−ε1/ε2_at_633_nm": 0.32, "colour_CIELAB": {"L*": 78, "a*": 1, "b*": -2, "C*": 2}, "sunlight_absorbed_by_an_opaque_piece_percent": 34, "daylight_through_a_10_nm_film_percent": 29, "width_of_hyperbolic_range_eV": 0.0, "absorption_of_a_small_sphere_in_water_um2_per_um3": {"400 to 700 nm": 20, "700 to 1350 nm": 5.3}, "mean_interband_ε2_from_800_to_2500_nm": 42}, "structure": {"cell": {"a": 4.057, "b": 4.236, "c": 10.779}, "sites": [["La", "2a", 0, 0, 0], ["Ni", "2a", 0, 0, 0.3838], ["Zn", "2a", 0, 0, 0.6127], ["Zn", "2b", 0, 0.5, 0.2609], ["Al", "2b", 0, 0.5, 0.7595]], "relaxed_in": "r²SCAN", "starting_structure": "a calculated one from the Alexandria database"}, "ground_state": {"method": "r²SCAN", "program": "dft", "energy_above_hull_meV_per_atom": 112, "magnetic_order": "none"}, "notes_on_the_results": {"notes": ["The free electrons' plasma energy is 5.02 eV (6.0 along a, 4.9 along b and 4.0 along c). The plasmon is given for light polarised along a, where the crystal conducts best. With the transitions between bands, the lowest plasmon lies at 13.16 eV, where that polarisation's ε₁ rises through zero and ε₂, with the free electrons' part, is 0.57.", "For light polarised along a, the ε₂ of the transitions between bands is already over 1 at 0.3 eV, the lowest energy that is looked at, so no onset is given. A clear window, in which it stays under 1 just above the plasmon, is looked for only where the plasmon lies under 5 eV.", "At 633 nm, by axis, ε is −8.4 + 12i along a, −3.5 + 16i along b and −0.81 + 12i along c. Depending on the polarisation, it reflects 63% along a, 55% along b and 46% along c, a contrast of 17 points.", "The absorption of a small sphere of it in water has no strong, clear peak between 0.5 and 5 eV, but rises to 86 μm² per μm³ by 5 eV. The sphere's plasmon needs ε₁ near −3.5 and a small ε₂.", "From 3.49 eV to 4.38 eV, ε₁ is negative for one polarisation and positive for another, and that is the widest of several such stretches. But to count as hyperbolic it has to be larger in size than ε₂ in both, and no such range is 0.05 eV wide. Within that stretch it comes nearest at 4.04 eV, where ε is −2.6 + 7.2i along a, −1.1 + 8.2i along b and 1.4 + 8.9i along c."]}, "run_times": {"this_property": ["r²SCAN single point with independent-particle optics (5 atoms, 768 k-points, 384-point k-mesh for the optics, 75 bands, k·p interpolation between the k-points): 1.7 min on 4 vCPUs (Intel Xeon)."]}}